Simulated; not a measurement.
{"formula": "InAlSb2", "space_group": "R3m", "property": "Raman spectrum", "method": {"name": "harmonic modes at Γ, from force constants by displacements in r²SCAN+rVV10, and Born charges and Raman tensors by perturbation theory in r²SCAN, with Placzek's formula for a powder's areas at 532 nm and 300 K, off resonance", "program": "The DFT code, with our own scripts for the modes, their symmetries and their areas", "known_error": "In our tests on 40 insulators, half of 110 measured Raman lines were met within 1.4%, and nine in ten within 7%; the line of largest area was the one that is measured strongest in 8 of 10 crystals (whose spectra we took from memory), and no efficiency was set against a measured one."}, "notes": ["Strongest means of largest area. Widths aren't calculated, and a narrow line may stand taller.", "Only a few kinds of bond are examined in naming a mode's motion, so it may also stretch others.", "The values leave out spin–orbit coupling.", "The remaining notes are on the crystal's structure and ground state.", "Without spin–orbit coupling, a narrow gap in r²SCAN+rVV10 of a compound of Sb, Te, Hg or Tl can be too wide as well as too narrow.", "With spin–orbit coupling a gap in r²SCAN+rVV10 is usually too narrow, so it needn't be nearer the real one than the gap without."], "caution": "Some of these results are doubtful; see the notes after them.", "structure": {"cell": {"a": 4.48, "c": 21.959}, "sites": [["In", "3a", 0, 0, 0], ["Al", "3a", 0, 0, 0.4989], ["Sb", "3a", 0, 0, 0.1285], ["Sb", "3a", 0, 0, 0.6199]], "relaxed_in": "r²SCAN+rVV10", "starting_structure": "a calculated one from the Alexandria database"}, "values": {"lines_allowed_by_symmetry": 6, "strongest_line_cm-1": 186, "strongest_line_percent_of_area": 28, "strongest_line_efficiency_1e-9_per_cm_per_sr": 2700, "total_efficiency_1e-9_per_cm_per_sr": 9500, "lines": [{"frequency_cm-1": 40, "symmetry": "E", "area_percent_of_strongest": null, "kinetic_energy_and_motion": "Sb 69%, In 21%"}, {"frequency_cm-1": 145, "symmetry": "A1", "area_percent_of_strongest": 90, "kinetic_energy_and_motion": "Sb 91%"}, {"frequency_cm-1": 172, "symmetry": "A1", "area_percent_of_strongest": 51, "kinetic_energy_and_motion": "In 63%, Sb 36%; stretches In–Sb"}, {"frequency_cm-1": 186, "symmetry": "E", "area_percent_of_strongest": 100, "kinetic_energy_and_motion": "Sb 50%, In 50%; stretches In–Sb"}, {"frequency_cm-1": 295, "symmetry": "E", "area_percent_of_strongest": 82, "kinetic_energy_and_motion": "Al 82%, Sb 18%; stretches Al–Sb"}, {"frequency_cm-1": 314, "symmetry": "A1", "area_percent_of_strongest": 34, "kinetic_energy_and_motion": "Al 90%; stretches Al–Sb"}], "optical_modes_by_where_symmetry_allows_them": {"Raman and infrared": "3A1 + 3E"}, "mean_electronic_permittivity": 12.01}, "ground_state": {"method": "r²SCAN+rVV10", "program": "dft", "energy_above_hull_meV_per_atom": 15, "magnetic_order": "none"}, "notes_on_the_results": {"notes": ["Its lines under 50 cm⁻¹ aren't counted among the strongest, in the shares or in the efficiencies. They lie close to the laser's own line, and their areas go nearly as the inverse square of an unsure frequency. As calculated, and in percent of the strongest line above 50 cm⁻¹, the area is 97 at 40 cm⁻¹.", "The line at 145 cm⁻¹ is 90% as strong as the strongest, so a small error could make them change places.", "For the three strongest lines above 50 cm⁻¹, the sites with at least 15% of the kinetic energy are: Sb2 (50%) and In (50%) in the E line at 186 cm⁻¹; Sb2 (58%) and Sb1 (33%) in the A1 line at 145 cm⁻¹; Al (82%) and Sb1 (18%) in the E line at 295 cm⁻¹. An element's sites are numbered in the structure's order.", "With a least direct gap of only 0.93 eV in r²SCAN+rVV10, the Raman strengths are rough, and in our test a gap of 1.2 eV gave ZnO the wrong strongest line. They grow fast as a gap narrows, so any error in the gap shows in them, and a laser of 2.33 eV that is near the real gap, or above it, gives other strengths, by resonance.", "Polar modes are given at their transverse frequencies, with only the Raman area that is scattered within about 15 cm⁻¹ of those. Their longitudinal and oblique waves scatter at other frequencies, up to 323 cm⁻¹, and are left out of the lines, the total and the shares.", "A separate calculation of its harmonic spectrum, by frozen waves, found no imaginary mode at its own wavevectors.", "The remaining notes are on the crystal's structure and ground state.", "The crystal lies 15 meV per atom above another structure of this formula, one from Alexandria in space group I-42d."]}, "run_times": {"this_property": ["r²SCAN+rVV10 finite-difference Γ-point phonons with their ground state (4 atoms, 196 k-points): 18 s on 16 vCPUs (AMD EPYC).", "r²SCAN DFPT permittivity and Born charges with their ground state (4 atoms, 196 k-points, 9×9×9 k-mesh for the density and further k-points of its own for the field's response): 1.9 min on 4 vCPUs (AMD EPYC).", "r²SCAN DFPT Raman tensors and χ⁽²⁾ with their ground state (4 atoms, 5×5×5 k-mesh, 12×12×12 k-mesh for the density and further k-points of its own for the field's response): 5.5 min on 16 vCPUs (AMD EPYC).", "Together these used 1.7 vCPU-hours."]}}